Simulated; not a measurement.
{"formula": "BaC2S2O6F6", "space_group": "C2/c", "property": "electronic permittivity and Born charges", "method": {"name": "HSE06 perturbation theory, with the ions held, on the structure from r²SCAN+rVV10", "program": "dft", "known_error": "In our tests of HSE06 on 19 crystals without moments, the electronic permittivity was typically 2% from the measured one, and at worst 35% too low."}, "notes": ["The indices and the reflectance, at normal incidence, hold well below the gap and above the vibrations, and the polarisability is by Clausius and Mossotti's relation. A single permittivity is a mean over directions, and the single index and the reflectance follow from the mean electronic permittivity. The principal indices are listed lowest first, and the birefringence is their spread.", "Tensors have x along a and y in the plane of a and b, and a Born tensor is that of the atom at its site's listed position, with a row for each direction of the field. An element's sites are numbered in the structure's order.", "The structure's stability wasn't tested in HSE06.", "The remaining notes are on the crystal's structure and ground state.", "The gap in r²SCAN+rVV10 is typically 20 to 30% too narrow, by our tests."], "caution": "The crystal's structure or ground state is in some doubt; see the notes after the results.", "structure": {"cell": {"a": 21.574, "b": 4.755, "c": 9.532, "beta": 108.65}, "sites": [["Ba", "4e", 0, 0.0568, 0.25], ["C", "8f", 0.1706, 0.3321, 0.5618], ["S", "8f", 0.0896, 0.4883, 0.5377], ["O", "8f", 0.05, 0.2455, 0.5509], ["O", "8f", 0.0695, 0.4091, 0.885], ["O", "8f", 0.0992, 0.3003, 0.1509], ["F", "8f", 0.1622, 0.1147, 0.4681], ["F", "8f", 0.1976, 0.2405, 0.6994], ["F", "8f", 0.2098, 0.4807, 0.0301]], "relaxed_in": "r²SCAN+rVV10", "starting_structure": "a measured one from the Crystallography Open Database"}, "values": {"electronic_permittivity": 2.2, "refractive_index": 1.48, "principal_refractive_indices": [1.463, 1.491, 1.491], "birefringence": 0.028, "reflectance_below_the_gap": 0.038, "electronic_polarisability_Å3_per_formula_unit": 15.8, "electronic_permittivity_tensor": [[2.15, 0, -0.02], [0, 2.22, 0], [-0.02, 0, 2.22]], "born_charges_e": [{"site": "Ba", "mean": 2.69, "tensor": [[2.2, 0, -0.25], [0, 2.98, 0], [-0.28, 0, 2.89]]}, {"site": "C", "mean": 1.91, "tensor": [[2.05, 0.1, 0.12], [0.02, 1.82, -0.03], [0.11, 0.04, 1.87]]}, {"site": "S", "mean": 2.79, "tensor": [[2.26, 0.18, -0.12], [0.44, 2.99, 0.07], [-0.08, 0.13, 3.11]]}, {"site": "O1", "mean": -1.37, "tensor": [[-1.39, -0.6, 0.1], [-0.61, -1.61, 0.04], [0.13, 0.04, -1.11]]}, {"site": "O2", "mean": -1.37, "tensor": [[-0.85, -0.11, -0.15], [-0.02, -1.32, -0.5], [-0.14, -0.41, -1.96]]}, {"site": "O3", "mean": -1.24, "tensor": [[-0.97, -0.31, 0.29], [-0.25, -1.39, 0.57], [0.26, 0.55, -1.34]]}, {"site": "F1", "mean": -0.7, "tensor": [[-0.56, 0.13, 0], [0.19, -0.9, -0.39], [0.06, -0.43, -0.65]]}, {"site": "F2", "mean": -0.68, "tensor": [[-0.54, 0.14, -0.23], [0.14, -0.44, 0.29], [-0.27, 0.31, -1.04]]}, {"site": "F3", "mean": -0.69, "tensor": [[-1.1, 0.34, 0.1], [0.38, -0.63, -0.11], [0.07, -0.08, -0.33]]}]}, "ground_state": {"method": "r²SCAN+rVV10", "program": "dft", "energy_above_hull_meV_per_atom": 118, "magnetic_order": "none"}, "notes_on_the_results": {"notes": ["Light that passes straight through the layers has indices of 1.491 and 1.491, which differ by 0.001.", "The remaining notes are on the crystal's structure and ground state.", "The crystal's relaxation moved far from the starting structure.", "Its volume ends 9% smaller than in the measured structure from which it began. The calculation leaves out thermal and zero-point expansion."]}, "run_times": {"this_property": ["HSE06 single point (34 atoms, 9 k-points): 25 s on 16 vCPUs (AMD EPYC).", "HSE06 DFPT permittivity and Born charges with their ground state (34 atoms, 9 k-points): 9.9 min on 16 vCPUs (AMD EPYC).", "Together these used 2.7 vCPU-hours."]}}